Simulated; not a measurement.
{"what": "The passage of one Ir atom through monolayer 1H-MoS₂ with one Mo vacancy.", "series": ["Metals through monolayer 1H-MoS₂ with one Mo vacancy (the metal changes)", "Ir through openings in monolayer 1H-MoS₂ (the opening changes)", "Ir through sheets with one metal vacancy (the sheet changes)"], "method": "Plane-wave PAW DFT in our DFT code, with a smooth cutoff about 570 eV, Gaussian smearing of 0.01 eV, a dipole correction and a search for lower electronic states at each minimum and top. Structures, and every value that names no other method, are from r²SCAN+rVV10 on Γ alone, at its own lattice constant. The values of HSE06+rVV10, rev-vdW-DF2, RPBE are single points at those structures, and not their own minima or saddles. HSE06's rVV10 has our DFT code's own fitted damping. RPBE has no dispersion. Each value under energies includes the change that r²SCAN+rVV10 gave on a Γ-centred 3×3 k-mesh. The periodic cell is neutral, with one guest, and the sheet free-standing, with no substrate, metal film or field. Energies are static, with no zero-point or thermal terms, and with collinear spin and no spin–orbit coupling.", "search": "The learned potential PET-MAD-S 1.6 proposed the structures: it dropped the atom on up to ten spots of each face (or of one, where they're alike) and put it at 16 random places in the sheet, all within 2.4 Å of the defect's middle. The minima and tops given here were then relaxed in r²SCAN+rVV10, with every atom free and the cell fixed, the tops by a climbing elastic band. The atom was also dropped into the widest channel in r²SCAN+rVV10 itself. The path is the lowest over all those hops, which may be joined through copies by symmetry. Hops that looked far lower than the highest weren't climbed. No path was tried on which the atom stays behind in place of one of the sheet's, so a lower route may exist. The landings and the path were chosen on the coarser k-mesh. In choosing the deepest minimum, one more within 0.15 eV of the lowest was also compared on the finer one.", "lab_check": "The barriers are unchecked, as we found no measured one for a metal's passage through a known opening. Against related measurements, mostly on supported sheets or bulk crystals, r²SCAN+rVV10 missed two of our marks. Taking a top under the free atom's energy plus 0.3 eV as passable, it gave 4 of 5 reported outcomes (3 of them inferred with DFT's help), but not the only one that was blocked, Au at bilayer silica. For K on graphene it gave a binding 46% (0.46 eV) stronger, and a height just over 7% lower, than those on graphite, against marks of 25% and 7%. It met our marks on 6 bond lengths in graphene's holes (1.2% off on average; 4 are EXAFS fits of N-doped carbon powders) and on adatoms' sites and magnetism (5 of 6 right, but not Co's site).", "known_errors": "The search can miss a lower path or minimum. A second one, with other random starts and twice the effort, moved 5 of 58 random cases' barriers by over 0.1 eV: one down by 0.4 eV (53%), and four up by 8 to 14%. Another learned potential led DFT to a barrier over 0.1 eV lower in 2 of 27 (by 4 to 5%), and to such a deeper minimum in 1 of 28 (by 7% of its binding). Cells about twice as large moved 10 barriers by 0.05 eV on average (1.5% of their mean, but 45% of the smallest), and their binding energies by up to 7%, though the cases that depend most on the k-mesh weren't among them. In 4 cases VASP, on the same structures, differed by up to 0.02 eV in the barrier (at most 8%) and up to 0.13 eV in the binding energy (29% of that one).", "definitions": "A minimum counts if the guest has pulled none of the sheet's atoms from its place and lies within 3.2 Å of the defect's axis, or else only where no other was found. A landing is the lowest such one that an atom dropped from that side relaxed into, which can lie within the sheet, or at which the proposed paths stopped at over 2.1 Å from the middle on that side, if the way from there has the same top. A barrier is the path's top over that landing, so it leaves out the energy to get away again afterwards. The binding energy is the free atom's and the empty sheet's, less that of the deepest minimum that counts, which needn't lie on the path. A height is over the sheet's middle plane, as that lies about the atom. The solid metal is fcc Ir.", "empty_sheet": {"cell": "Mo26S54", "unstrained_lattice_constant_A": 3.172, "faces_are_alike": true, "widest_straight_channel_radius_to_the_nuclei_A": 1.92, "cell_moment_muB": {"r²SCAN+rVV10": 0.0, "HSE06+rVV10": 0.0, "rev-vdW-DF2": 0.0, "RPBE": 0.0}, "highest_filled_and_lowest_empty_level_from_the_upper_vacuum_eV": {"r²SCAN+rVV10": [-5.96, -5.46], "HSE06+rVV10": [-6.27, -5.38]}, "about": "This is the lowest form that was found from starts near the plain cut. One whose atoms have hopped to other sites could be lower.", "largest_move_as_the_opening_relaxed_A": 0.09}, "free_atom_moment_muB": {"r²SCAN+rVV10": 3.0, "HSE06+rVV10": 3.0, "rev-vdW-DF2": 3.0, "RPBE": 3.0}, "outcome": "From above the atom relaxes as far as it does from below, so no barrier was found on the way in. What holds it back is the depth of its minimum. Another drop stopped further out, at a height of 2.3 Å and 3.8 eV higher in r²SCAN+rVV10, and the hop in from there wasn't climbed. In r²SCAN+rVV10 the opening holds the atom 7.5 eV more tightly than the perfect sheet does, so getting away costs more than passing.", "energies": {"barrier_from_above_eV": {"r²SCAN+rVV10": 0.0}, "binding_energy_eV": {"r²SCAN+rVV10": 10.73, "HSE06+rVV10": 11.35, "rev-vdW-DF2": 10.58, "RPBE": 9.24}, "deepest_minimum_over_the_solid_metal_eV": {"r²SCAN+rVV10": -3.15}, "deepest_minimum_over_an_adatom_on_the_perfect_sheet_eV": {"r²SCAN+rVV10": -7.53, "HSE06+rVV10": -8.32, "rev-vdW-DF2": -7.12, "RPBE": -6.8}}, "agreement": {"binding_energy": "The 4 functionals span 2.11 eV (20% of r²SCAN+rVV10's value), and agree on the sign."}, "landing_from_above": {"height_A": -0.0, "nearest_neighbours_A": {"S": [2.38, 2.38, 2.39, 2.39, 2.39, 2.39]}, "guest_hirshfeld_moment_muB": 0.68, "guest_bader_charge_e": 0.47, "largest_move_of_a_sheet_atom_A": 0.09, "cell_moment_muB": {"r²SCAN+rVV10": 3.0, "HSE06+rVV10": 3.0, "rev-vdW-DF2": 1.0, "RPBE": 1.0}, "highest_filled_and_lowest_empty_level_from_the_upper_vacuum_eV": {"r²SCAN+rVV10": [-5.02, -4.74], "HSE06+rVV10": [-5.37, -4.59]}}, "deepest_minimum": {"height_A": -0.0, "nearest_neighbours_A": {"S": [2.34, 2.34, 2.38, 2.38, 2.41, 2.41], "Mo": [2.94, 3.06, 3.1]}, "guest_hirshfeld_moment_muB": 0.18, "guest_bader_charge_e": 0.42, "largest_move_of_a_sheet_atom_A": 0.25, "cell_moment_muB": {"r²SCAN+rVV10": 1.0, "HSE06+rVV10": 1.0, "rev-vdW-DF2": 1.0, "RPBE": 1.0}, "highest_filled_and_lowest_empty_level_from_the_upper_vacuum_eV": {"r²SCAN+rVV10": [-5.13, -4.67], "HSE06+rVV10": [-5.45, -4.5]}}, "structures": {"about": "Cartesian positions in Å, from r²SCAN+rVV10, of the guest and of 24 of the sheet's atoms about its way.", "cell": [[14.276, 8.242, 0.0], [-14.276, 8.242, 0.0], [0.0, 0.0, 17.0]], "empty": ["Mo 3.17 -0.05 0.00", "S 4.79 -0.93 1.55", "S 4.79 -0.93 -1.55", "S -3.13 1.81 1.54", "S -3.13 1.81 -1.54", "S 1.66 -0.96 1.57", "S 1.66 -0.96 -1.57", "Mo -1.54 2.77 0.00", "S 0.00 1.92 1.57", "S 0.00 1.92 -1.57", "S -1.59 4.62 1.55", "S -1.59 4.62 -1.55", "Mo 1.54 2.77 0.00", "S 3.13 1.81 1.55", "S 3.13 1.81 -1.55", "S 1.59 4.61 1.55", "S 1.59 4.61 -1.55", "Mo -1.63 -2.72 0.00", "S 0.00 -3.61 1.55", "S 0.00 -3.61 -1.55", "Mo 1.63 -2.72 0.00", "Mo -3.17 -0.05 0.00", "S -1.66 -0.96 1.57", "S -1.66 -0.96 -1.57"], "landing_from_above": ["Ir 0.00 0.00 0.00", "Mo 3.23 0.01 0.00", "S 4.77 -0.93 1.57", "S 4.77 -0.92 -1.57", "S -3.18 1.84 1.55", "S -3.18 1.84 -1.55", "S 1.59 -0.92 1.53", "S 1.59 -0.92 -1.53", "Mo -1.62 2.79 0.00", "S 0.00 1.83 1.53", "S 0.00 1.83 -1.53", "S -1.59 4.60 1.57", "S -1.59 4.60 -1.57", "Mo 1.62 2.79 0.00", "S 3.18 1.84 1.55", "S 3.18 1.84 -1.55", "S 1.59 4.60 1.57", "S 1.59 4.60 -1.57", "Mo -1.61 -2.80 0.00", "S 0.00 -3.68 1.55", "S 0.00 -3.68 -1.55", "Mo 1.61 -2.80 0.00", "Mo -3.23 0.01 0.00", "S -1.59 -0.92 1.53", "S -1.59 -0.92 -1.53"], "deepest_minimum": ["Ir 0.09 0.26 0.00", "Mo 3.18 -0.01 0.00", "S 4.74 -0.93 1.56", "S 4.74 -0.93 -1.56", "S -3.17 1.84 1.55", "S -3.17 1.84 -1.55", "S 1.51 -0.93 1.49", "S 1.51 -0.93 -1.49", "Mo -1.60 2.81 0.00", "S -0.01 1.97 1.60", "S -0.01 1.97 -1.60", "S -1.60 4.62 1.56", "S -1.60 4.62 -1.56", "Mo 1.59 2.80 0.00", "S 3.16 1.83 1.55", "S 3.16 1.83 -1.55", "S 1.59 4.62 1.56", "S 1.59 4.62 -1.56", "Mo -1.56 -2.85 0.00", "S 0.00 -3.73 1.57", "S 0.00 -3.73 -1.57", "Mo 1.58 -2.88 0.00", "Mo -3.20 0.00 0.00", "S -1.45 -0.87 1.46", "S -1.45 -0.87 -1.46"]}, "run_times": ["relaxation with r²SCAN+rVV10 in our DFT code (3 atoms): 6 s on 8 vCPUs (AMD EPYC).", "starting structures, relaxed by the learned potential PET-MAD-S 1.6 (80 atoms): 63 s on 4 vCPUs (AMD EPYC).", "r²SCAN+rVV10 relaxations in our DFT code, with searches for lower electronic states, 26 runs (80 to 81 atoms): 99 to 1,677 s each on 16 vCPUs (AMD EPYC).", "a search for resting places and paths, by the learned potential PET-MAD-S 1.6 (81 atoms): 122 s on 8 vCPUs (Intel Xeon).", "single points in our DFT code, with searches for lower electronic states, by r²SCAN+rVV10, rev-vdW-DF2, RPBE, 5 runs (1 to 81 atoms): 139 to 2,028 s each on 16 vCPUs (AMD EPYC).", "HSE06+rVV10 single point in our DFT code, started from r²SCAN+rVV10's, with searches for lower electronic states, 4 runs (1 to 81 atoms): 32 to 80 s each on one H200.", "r²SCAN+rVV10 relaxation of the solid metal in our DFT code (1 atoms): 9 s on 8 vCPUs (AMD EPYC)."]}